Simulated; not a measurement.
{"material": "amorphous Sb₃₈S₂₄Te₂₄Se₁₄", "nominal_atomic_percent": {"S": 24.0, "Sb": 38.0, "Se": 14.0, "Te": 24.0}, "how_its_cells_were_made": "A learned potential (a NEP) cooled 6 melts of about 100 atoms (starting temperature 1200 K) at 0.7 K/ps, under 0.3 GPa, and another, PET-MAD, annealed them. VASP, in r²SCAN+rVV10 without spin, then relaxed each glass's atoms and volume at 0 K. The melts were cooled under a load, which was chosen to bring six trial glasses near their measured densities. So fast a quench leaves more disorder than a real glass has, and the composition may really crystallise or unmix.", "cell": "Number 3 of 6. One cell's values scatter about the glass's.", "atoms_in_the_cell": {"S": 24, "Sb": 38, "Se": 14, "Te": 24}, "structure": {"method": "A learned potential's quench, last relaxed in r²SCAN+rVV10 by our DFT code.", "cubic_cell_side_angstrom": 14.569, "positions_angstrom": {"S": [[9.43, 1.71, 12.52], [11.03, 0.01, 9.89], [11.5, 8.26, 12.78], [12.24, 9.16, 9.5], [10.87, 10.82, 1.97], [4.79, 11.52, 8.93], [4.59, 14.57, 6.57], [9.11, 13.18, 4.21], [13.87, 6.1, 10.88], [13.86, 13.88, 7.44], [8.93, 13.56, 0.58], [8.99, 7.55, 8.98], [7.92, 5.0, 13.88], [2.59, 5.41, 12.49], [5.5, 8.16, 7.89], [8.22, 12.55, 10.35], [13.41, 11.01, 13.41], [7.2, 4.59, 10.28], [0.26, 8.86, 3.49], [8.17, 7.51, 5.36], [10.3, 1.56, 2.78], [1.78, 5.52, 4.58], [4.66, 5.3, 1.17], [11.56, 7.66, 6.14]], "Sb": [[4.62, 2.6, 6.51], [7.04, 1.88, 3.68], [1.39, 6.84, 2.45], [10.17, 6.12, 4.72], [7.45, 6.26, 7.4], [2.11, 10.63, 3.23], [1.46, 4.04, 9.09], [13.75, 8.43, 11.6], [3.15, 14.4, 4.59], [3.34, 7.1, 5.64], [4.31, 13.28, 0.35], [11.9, 2.04, 12.54], [9.04, 2.88, 0.15], [3.02, 7.72, 13.3], [10.47, 9.77, 11.14], [9.14, 10.78, 4.68], [0.13, 5.22, 13.17], [12.64, 2.33, 1.95], [10.7, 13.67, 2.31], [2.48, 2.5, 13.91], [4.04, 11.47, 11.3], [13.01, 9.93, 1.18], [4.56, 6.85, 9.82], [9.02, 3.09, 9.49], [2.71, 0.37, 8.88], [13.97, 6.69, 5.73], [6.25, 6.17, 2.91], [0.58, 13.07, 14.3], [6.84, 10.18, 8.89], [12.49, 13.79, 5.33], [9.01, 11.16, 0.11], [11.51, 6.03, 8.45], [7.06, 13.81, 12.21], [9.16, 13.92, 8.37], [12.71, 1.27, 8.58], [5.63, 4.1, 13.83], [13.08, 11.67, 8.74], [8.56, 6.41, 11.24]], "Se": [[2.26, 6.26, 8.01], [6.5, 11.58, 13.41], [9.71, 4.44, 7.25], [8.05, 4.18, 2.96], [4.47, 14.1, 11.65], [0.58, 8.03, 14.15], [0.53, 2.69, 12.2], [11.07, 4.22, 10.51], [2.61, 11.31, 14.36], [12.64, 0.47, 0.06], [13.43, 4.61, 7.23], [7.22, 2.37, 6.3], [5.22, 5.38, 5.47], [2.21, 0.32, 0.98]], "Te": [[3.95, 8.36, 2.81], [13.1, 5.56, 3.24], [14.07, 10.38, 6.39], [6.88, 11.42, 6.3], [4.83, 12.58, 3.17], [11.0, 1.41, 6.29], [1.3, 11.78, 10.45], [11.64, 4.34, 14.19], [14.27, 0.89, 3.91], [4.18, 2.39, 3.61], [2.12, 11.28, 6.08], [1.02, 3.73, 1.34], [3.98, 2.7, 9.85], [10.44, 11.52, 7.56], [6.32, 8.08, 11.83], [6.3, 1.57, 0.39], [7.3, 10.21, 2.26], [14.2, 12.29, 2.34], [2.53, 8.66, 10.64], [1.33, 2.13, 7.02], [10.76, 7.09, 2.11], [11.62, 12.19, 12.28], [8.08, 7.82, 1.01], [0.65, 14.46, 10.96]]}}, "density": {"method": "The volume that VASP's r²SCAN+rVV10 gave after the learned potential's quench.", "known_error": "It was about 4% under the measured density in 32 chalcogenide glasses and films.", "g_per_cm3": 5.14}, "thermal_conductivity": {"method": "Calculated by the harmonic theory of Allen and Feldman, in r²SCAN+rVV10 without spin, by our plane-wave PAW DFT code. That relaxed the cell's atoms again at its volume, to 0.003 eV/Å, and found its force constants by perturbation theory, at 300 eV and Γ. They were interpolated to 4×4×4 wavevectors, with the long-ranged forces of the Born charges. A mode's diffusivity sums its couplings to the others by the heat flux, and we gave that sum's delta function a Gaussian's standard deviation of 0.36 meV, which is four spacings of the lower half of the modes. The modes have Bose–Einstein statistics, and the structure is frozen at every temperature. Anharmonicity, the long free paths of sound waves, any electrons' heat and a film's interfaces are left out.", "known_error": "It usually reads low, and it failed its check on changes. For about 35 chalcogenide glasses and films at room temperature, it gave a median of about 0.75 of the measured value, and 0.6 to 1.15 for eight in ten. Most bulk selenides read about 0.7, as did Ge₂Sb₂Te₅, the best-measured film, while one laboratory's films and two Te-rich glasses mostly read high. It followed the changes among bulk Ge–Ga–Se glasses, but among like tellurides it did worse than assuming none. Other temperatures are unchecked, and many such glasses soften or crystallise below 600 K.", "cautions": ["Some of these results are doubtful; see the notes after them."], "at_300_k_w_per_m_k": 0.185, "along_x_y_and_z_at_300_k_w_per_m_k": [0.203, 0.169, 0.183], "by_temperature_w_per_m_k": {"100 K": 0.165, "150 K": 0.176, "200 K": 0.181, "250 K": 0.184, "300 K": 0.185, "400 K": 0.186, "500 K": 0.187, "600 K": 0.187}, "notes_on_the_results": {"cautions": ["In this cell, some interpolated modes away from Γ are imaginary, and are left out."]}}, "run_times": ["r²SCAN+rVV10 relaxation, perturbation theory with a field and Allen–Feldman sums in our DFT code (100 atoms): 978 s on 16 vCPUs (AMD EPYC)."]}